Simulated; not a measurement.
{"formula": "La2(CN2)NCl", "space_group": "Cmmm", "property": "large polarons", "method": {"name": "r²SCAN, by Fröhlich's model and Feynman's solution of it, from the band masses, the Born charges and the vibrations at Γ", "program": "dft", "known_error": "In our tests on six simple semiconductors and halides, the electrons' coupling lay within 20% of the value that follows from measurements in five (listed by Devreese, arXiv:cond-mat/0004497) and was half of it in CuCl (whose measured phonon we took from memory), and holes, edges of d or f bands and compounds of Pb, Bi or Po weren't tested."}, "notes": ["Masses are in electron masses, at the polar phonons' energy from each band edge, and α is the Fröhlich coupling. The model leaves out short-range forces, which can trap a carrier whatever its α.", "Here k is in the reciprocal vectors of the cell that is given.", "The remaining notes are on the crystal's structure and ground state.", "The gap in r²SCAN is typically 20 to 30% too narrow, by our tests."], "values": {"electron_frohlich_coupling": 2.66, "electron_polaron_binding_meV": 132, "electron_polaron_mass_m_e": 1.8, "hole_frohlich_coupling": 3.16, "hole_polaron_binding_meV": 159, "hole_polaron_mass_m_e": 3.0, "mean_longitudinal_polar_phonon_meV": 48}, "structure": {"cell": {"a": 9.632, "b": 13.447, "c": 3.945}, "sites": [["La", "4g", 0.2116, 0, 0], ["La", "4j", 0, 0.3619, 0.5], ["C", "4e", 0.25, 0.25, 0], ["N", "4h", 0.3441, 0, 0.5], ["N", "8p", 0.1729, 0.3225, 0], ["Cl", "4j", 0, 0.1227, 0.5]], "relaxed_in": "r²SCAN", "starting_structure": "a measured one from the Crystallography Open Database"}, "ground_state": {"method": "r²SCAN", "program": "dft", "energy_above_hull_meV_per_atom": 0, "magnetic_order": "none"}, "notes_on_the_results": {"notes": ["ε∞ is 4.73 and ε₀ is 16.3, and 1/ε∞ − 1/ε₀, as a mean over directions, is 0.148. The longitudinal polar modes that screen most lie between 16 and 80 meV. One mean stands for them only roughly.", "Electrons, at the zone-boundary point k = (0, 1, 0): the conductivity mass is 1.0, and α uses ⟨√m⟩² = 1.0. Summed over the polar modes, α is 2.66, and with a mean phonon of 48 meV the length √(ħ/2mω) is 8.9 Å. The polaron is bound by 132 meV, and its mass is 1.8.", "Holes, at the zone-boundary point k = (0, 0, 0.5): the conductivity mass is 1.3, and α uses ⟨√m⟩² = 1.5. Summed over the polar modes, α is 3.16, and with a mean phonon of 48 meV the length √(ħ/2mω) is 7.3 Å. The polaron is bound by 159 meV, and its mass is 3.0. With the band's anisotropy, the coupling is taken to add to the polaron's mass as α = 3.75 would in a round band. By direction and band, the masses run from about 0.72 to 3.3 or more, so one mass stands for them only roughly."]}, "run_times": {"this_property": ["r²SCAN DFPT Γ-point phonons, permittivity and Born charges with their ground state (14 atoms, 72 k-points, further k-points of its own for the field's response): 42 s on 16 vCPUs (AMD EPYC).", "r²SCAN single point with band energies, 4 runs (14 atoms, 40 k-points): from 6 s (bands at 1 k-point) to 18 s (bands at 56 k-points) on 4 vCPUs (AMD EPYC), summing to 48 s.", "Together these used 14 vCPU-minutes."]}}